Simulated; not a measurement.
{"formula": "BaSi2O5", "space_group": "C2/c", "property": "point defect", "of": {"defect": "K on Ba's site", "site": ["Ba", "8f", 0.1638, 0.4523, 0.4362]}, "method": {"name": "r²SCAN supercell at one k-point, searched from several starting structures in PBEsol, corrected for its size, and set against HSE06's band edges", "program": "VASP 6.6.1, with our DFT code for the band edges and the permittivity, and pydefect 0.10.1 for the correction", "known_error": "Twenty-four acceptors' levels were 0.26 eV from measured ones on average, and mostly too deep, and localised holes were up to 0.8 eV too deep; formation energies were 0.5 eV off for Schottky and Frenkel pairs, nearly all in halides, and a like calculation of neutral oxygen vacancies was 0.8 eV off."}, "notes": ["Charges from +1 to −1 were calculated, in a supercell of 96 atoms whose images lie 9.3 Å apart. There, at one mean-value k-point, away from Γ, VASP relaxed nine defect structures with PBEsol, and then, with r²SCAN, the best at each charge that the defect held. A relaxation stops, often at its first step in the second functional, once it is predicted to gain under 4 meV more in the first or 8 meV in the second, and that gain is counted. One that runs out of steps may have up to 50 meV left. The size correction (after Kumagai and Oba) uses a static permittivity of 6.7 to 9.2 by axis. Of two sites it is on the one that is lowest at a charge of −1, by 0.26 eV in PBEsol. Its other charges were started only there, and on another site its levels may differ.", "The remaining notes are on the crystal's structure and ground state.", "The gap in r²SCAN is typically 20 to 30% too narrow, by our tests."], "caution": "Some of these results are doubtful; see the notes after them.", "values": {"host_band_gap_eV": 6.57, "stable_charges": [0, -1], "further_charges_may_be_stable": true, "transition_levels": [{"charges": "0/-1", "above_valence_band_eV": 1.79, "below_conduction_band_eV": 4.78, "kind": "hole localised at the defect"}], "formation_energy_with_fermi_level_at_valence_band_top_eV": {"0": 1.5, "-1": 3.28}, "formation_energy_with_fermi_level_in_mid_gap_eV": 0.0, "growth_for_these_energies": {"favours_the_defect": "most", "chemical_potentials_from_elements_at_0_K_eV": {"K": -2.77, "Ba": -6.11}, "in_equilibrium_with": ["O₂ gas at 1000 K and 1 bar", "solid K₂Ba₅Si₁₂O₃₀ from the Materials Project", "solid K₂Si₇O₁₅ (structure by analogy)"]}, "unpaired_electrons": {"0": 1, "-1": 0}, "capture_of_a_carrier": {"charge_before": 0, "captures": "electron", "zero_phonon_line_eV": 4.78, "relaxation_energy_eV": 1.47, "mean_phonon_energy_meV": 80, "huang_rhys_factor": null, "classical_barrier_to_nonradiative_capture_eV": 1.88, "emission_peak_if_radiative_eV": 3.32, "emission_width_at_300_K_eV": 0.84}}, "structure": {"cell": {"a": 23.231, "b": 4.657, "c": 13.655, "beta": 97.53}, "sites": [["Ba", "4a", 0, 0, 0], ["Ba", "8f", 0.1638, 0.4523, 0.4362], ["Si", "8f", 0.0664, 0.1069, 0.7711], ["Si", "8f", 0.1022, 0.4116, 0.1504], ["Si", "8f", 0.237, 0.3758, 0.1795], ["O", "4e", 0, 0.77, 0.25], ["O", "8f", 0.0705, 0.4665, 0.5498], ["O", "8f", 0.0693, 0.1217, 0.1807], ["O", "8f", 0.0864, 0.0064, 0.3789], ["O", "8f", 0.1077, 0.3792, 0.7476], ["O", "8f", 0.1687, 0.322, 0.1355], ["O", "8f", 0.2297, 0.0072, 0.9061], ["O", "8f", 0.2369, 0.4354, 0.7806]], "relaxed_in": "r²SCAN", "starting_structure": "a measured one from the Crystallography Open Database"}, "ground_state": {"method": "r²SCAN", "program": "our DFT code", "energy_above_hull_meV_per_atom": 0, "magnetic_order": "none"}, "notes_on_the_results": {"notes": ["Aligned by the mean electrostatic potential, HSE06's valence-band top lies 0.81 eV below r²SCAN's, and its conduction-band bottom 0.31 eV above r²SCAN's, whose gap is 5.45 eV with the supercell's settings. Unless it is said below, a deep level stays put while those edges move, so its depth changes by that edge's shift.", "At the level (0/−1) the hole is localised on a single O (one with 2 Ba, 1 K and 1 Si neighbours). Its energy is taken from the orbital that it empties, in the distorted cell with that orbital filled, since r²SCAN would spread it out, and moves with the valence-band top from r²SCAN to HSE06. It isn't known whether the defect can turn positive, since no starting structure put a second hole into the first one's distortion.", "At a charge of −1, it has 8 O at 2.75 to 3.33 Å, where Ba had 9 O at 2.69 to 3.18 Å (of which 1 O is now 3.44 Å away). At a charge of 0 the defect has the localised hole. 86% of its orbital is on one O. The O's bond to Si, of 1.57 Å, lengthens by 0.08 Å, its bond to K, of 2.75 Å, lengthens by 0.16 Å, and its 2 bonds to Ba, of 2.93 Å, lengthen by between 0.21 and 0.42 Å. The O moves 0.21 Å relative to those neighbours.", "At a charge of 0 the defect can capture an electron from the conduction-band bottom, which frees 4.78 eV. The atoms then move, by 5.0 amu^½ Å in mass-weighted distance, and give 1.47 eV to phonons, so the emission peaks at 3.32 eV. Of that relaxation, 0.42 eV is the correction for the cell's size, mostly for the ions' polarisation beyond it. The motion and its forces are only those within the cell. By the forces that set off that motion, the phonons' mean energy is 80 meV, and so the Huang–Rhys factor is 18. That makes the band 0.80 eV wide at half its height in the cold, and 0.84 eV at 300 K. The two states' parabolas cross 1.9 eV up, which is the classical barrier to capture without light. Any error in HSE06's gap passes into these energies. Stiff modes rule the phonons' mean energy, and far softer ones the atoms' motion, so that Huang–Rhys factor can't be trusted. In our tests in GaN, this method's emission peaks were 0.15 to 0.9 eV too low.", "By this method a hole also traps itself in the perfect crystal, by 1.19 eV, so no more than the rest of its depth binds it to the defect.", "O₂ is taken as no richer than at 1000 K and 1 bar, and all else is at 0 K. With the Fermi level less than 3.29 eV below the conduction-band bottom its energy is below zero, so it would form until it had pushed the Fermi level back.", "Only the nearest neighbours are listed, so longer bonds may be left out. HSE06 often makes so wide a gap too narrow, by a few tenths of an eV or, in the widest, by over 2 eV, so levels may lie further from one edge or both than is given, and one just inside the true gap may be missed. The edges' error also passes into the formation energies of charged states, and of those with a shallow or localised carrier.", "Another form of this crystal is 5 meV per atom lower, so this one may be unstable to a distortion that this supercell can't hold."]}, "run_times": {"this_property": ["Our DFT code, r²SCAN single point (48 atoms, 15 k-points): 13 s on 16 vCPUs (AMD EPYC).", "Our DFT code, HSE06 single point (48 atoms, 10 k-points): 2.6 min on 32 vCPUs (AMD EPYC).", "Our DFT code, r²SCAN single point with band energies (48 atoms, 48 k-points, bands at 4 k-points): 21 s on 16 vCPUs (AMD EPYC).", "Our DFT code, r²SCAN DFPT Γ-point phonons, permittivity and Born charges with their ground state (48 atoms, 15 k-points, further k-points of its own for the field's response): 2.3 min on 16 vCPUs (AMD EPYC).", "pydefect, finite-size charge corrections, 18 runs: 2 to 3 s each on 4 vCPUs, summing to 44 s.", "Its runs, timed or not, include those on the perfect crystal, and any on an element, but not those behind its hull of competing phases."]}}